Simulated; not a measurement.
{"formula": "SrCaMgBr6", "space_group": "P-31c", "property": "spin–orbit splittings at the band edges", "method": {"name": "r²SCAN with spin–orbit coupling", "program": "dft", "known_error": "In our tests on 11 semiconductors with no atom heavier than tellurium, r²SCAN's split-off energies were typically 5% under the measured ones (in Carrier and Wei, arXiv:cond-mat/0403409), while its gaps are usually too narrow, and its spin splittings have had only one test against measurement (Sakano et al., arXiv:1205.3005)."}, "notes": ["The bands, and so the gap, were made self-consistent with spin–orbit coupling, with no atom moved.", "The crystal has an inversion, which with time reversal keeps every level twofold, so no band's spins are split.", "The remaining notes are on the crystal's structure and ground state.", "The gap of a halide in r²SCAN+rVV10 is typically 25 to 35% too narrow, by our tests."], "values": {"r²SCAN_gap_without_the_coupling_eV": 5.11, "r²SCAN_gap_with_the_coupling_eV": 5.01, "valence_top_at": "Γ", "conduction_bottom_at": "Γ", "valence_spin_splitting_meV": 0, "valence_spin_splitting_coefficient_α_eV_Å": 0, "conduction_spin_splitting_meV": 0, "conduction_spin_splitting_coefficient_α_eV_Å": 0}, "structure": {"cell": {"a": 7.107, "c": 13.015}, "sites": [["Sr", "2b", 0, 0, 0], ["Ca", "2c", "1/3", "2/3", 0.25], ["Mg", "2d", "2/3", "1/3", 0.25], ["Br", "12i", 0.0209, 0.3662, 0.6303]], "relaxed_in": "r²SCAN+rVV10", "starting_structure": "a calculated one from the Alexandria database"}, "ground_state": {"method": "r²SCAN+rVV10", "program": "dft", "energy_above_hull_meV_per_atom": 31, "magnetic_order": "none"}, "notes_on_the_results": {"notes": ["Without the coupling, neither edge is a threefold level that lies clear of the other bands, so no split-off energy is given."]}, "run_times": {"this_property": ["r²SCAN single point, 2 runs (18 atoms): 12 s (32 k-points) and 18 s (75 k-points) on 4 vCPUs (Intel Xeon).", "r²SCAN single point with band energies (18 atoms, 32 k-points, bands at 24 k-points): 8 s on 16 vCPUs (Intel Xeon).", "r²SCAN single point with band energies (18 atoms, 32 k-points, bands at 4 k-points): 11 s on 4 vCPUs (Intel Xeon).", "r²SCAN+SOC single point with band energies (18 atoms, 32 k-points, with a search for the band edges over many further k-points): 28 s on 16 vCPUs (Intel Xeon).", "Together these used 12 vCPU-minutes."]}}